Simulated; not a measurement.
{"formula": "BaMnSn2Se4", "space_group": "Cmcm", "property": "dielectric response", "method": {"name": "r²SCAN+rVV10 finite displacements for the vibrations and the Born charges, by forces and Berry phases, and PBEsol+U (U = 3.9 eV on Mn) perturbation theory for the electronic permittivity, at 0 K, in its magnetic order and averaged over that order's domains", "program": "dft", "known_error": "In our tests on magnetic insulators, nearly all with a U, PBEsol's electronic permittivity on its own structures was typically 17% above the measured one (17 crystals, whose mean errors ran from 5 to 40%), and in CrN, where it stood in as it does here, both permittivities were about 35% above those of one measured film."}, "notes": ["The indices and the reflectance, at normal incidence, hold well below the gap and above the vibrations, and the polarisability is by Clausius and Mossotti's relation. A single permittivity is a mean over directions, and the single index and the reflectance follow from the mean electronic permittivity. The principal indices are listed lowest first, and the birefringence is their spread.", "Tensors have x along a and y in the plane of a and b, and a Born tensor is that of the atom at its site's listed position, with a row for each direction of the field. An element's sites are numbered in the structure's order.", "The listed frequencies are harmonic, at Γ and transverse, with each degenerate set given once, and a negative one is imaginary. Stability away from Γ wasn't calculated.", "The values leave out spin–orbit coupling.", "The remaining notes are on the crystal's structure and ground state.", "Without a U, the gap in r²SCAN+rVV10 of a compound with moments on an open d shell can be several times too narrow.", "r²SCAN+rVV10 can choose the wrong magnetic order, or give one to a crystal that really has none."], "caution": "Some of these results are doubtful; see the notes after them.", "values": {"static_permittivity": null, "electronic_permittivity": 12.7, "ionic_permittivity": null, "refractive_index": 3.56, "principal_refractive_indices": [3.484, 3.5, 3.706], "birefringence": 0.222, "reflectance_below_the_gap": 0.316, "electronic_polarisability_Å3_per_formula_unit": 43.0, "static_permittivity_tensor": null, "electronic_permittivity_tensor": [[13.7, 0, 0], [0, 12.1, 0], [0, 0, 12.3]], "born_charges_e": [{"site": "Ba", "mean": 2.88, "tensor": [[2.59, 0, 0], [0, 3.3, 0], [0, 0, 2.75]]}, {"site": "Mn", "mean": 1.98, "tensor": [[2.07, 0, 0], [0, 1.25, 0], [0, 0, 2.62]]}, {"site": "Sn", "mean": 4.46, "tensor": [[5.14, 0, 0], [0, 4.22, 0.42], [0, 0.33, 4.03]]}, {"site": "Se1", "mean": -3.7, "tensor": [[-5.82, 0, 0], [0, -3.72, 0.7], [0, 0.85, -1.56]]}, {"site": "Se2", "mean": -3.01, "tensor": [[-2.72, 0, 0], [0, -2.32, 0], [0, 0, -4.0]]}, {"site": "Se3", "mean": -3.53, "tensor": [[-3.2, 0, 0], [0, -3.47, 0.2], [0, 0.46, -3.93]]}], "infrared_active_frequencies_cm-1": [-33, 21, 26, 30, 48, 54, 70, 71, 81, 82, 94, 104, 116, 117, 138, 138, 139, 168, 211, 214, 234], "permittivity_that_each_adds": null, "other_optical_frequencies_cm-1": [23, 37, 42, 47, 51, 60, 60, 61, 79, 79, 83, 84, 94, 103, 108, 109, 114, 117, 132, 134, 165, 214, 220, 228], "highest_polar_longitudinal_frequency_cm-1": 241}, "structure": {"cell": {"a": 4.265, "b": 14.354, "c": 14.79}, "sites": [["Ba", "4c", 0, 0.1113, 0.25], ["Mn", "4c", 0, 0.841, 0.25], ["Sn", "8f", 0, 0.3702, 0.0488], ["Se", "4a", 0, 0, 0], ["Se", "4c", 0, 0.4362, 0.25], ["Se", "8f", 0, 0.2718, 0.6214]], "relaxed_in": "r²SCAN+rVV10", "starting_structure": "a calculated one from the Alexandria database"}, "ground_state": {"method": "r²SCAN+rVV10", "program": "dft", "energy_above_hull_meV_per_atom": 85, "magnetic_order": "antiferromagnetic"}, "notes_on_the_results": {"notes": ["Perturbation theory here doesn't take r²SCAN with spin, so the electronic permittivity is PBEsol+U's, on the same structure. HSE06 gave no electronic permittivity. One of its runs stopped before its end. So PBEsol stood in for HSE06, with a U of 3.9 eV on Mn. In our tests PBEsol+U's value was 8 to 34% above HSE06's in seven magnets, and 81% in one with a narrow gap, so it doesn't compare well with another crystal's in HSE06.", "The static permittivity is too unsure to count as a result. A vibration at Γ is imaginary, at 33i cm⁻¹, so in r²SCAN+rVV10 the crystal would distort, unless zero-point motion or heat holds it. The ions' response holds only at a minimum. Moving the atoms along the vibration at 33i cm⁻¹ would lower the space group to Cmc2_1. From the electrons and the real vibrations alone, the static permittivity would be 383 along a, 57.7 along b and 51.7 along c, with a mean of 164.", "The lowest optical vibration's kinetic energy is 63% Se and 28% Ba, and the highest one's 57% Mn and 40% Se.", "By site, the lowest vibration's kinetic energy is 45% Se1, 28% Ba and 18% Se3.", "With so narrow a gap the electronic permittivity can be far off.", "The structure's symmetry forbids piezoelectricity.", "A comparison in PBEsol, with a U of 3.9 eV on Mn, without dispersion forces, on the crystal relaxed again, gave no result. One of its runs stopped before its end. That relaxation, and any run in PBEsol with phonons or Berry phases, count in this record's times, but not in its values."]}, "run_times": {"this_property": ["r²SCAN+rVV10 finite-difference Γ-point phonons with their ground state (32 atoms, 48 k-points, spin-polarised): 31 min on 16 vCPUs (Intel Xeon).", "r²SCAN+rVV10 single point with Berry-phase polarisation, 28 runs (32 atoms, 75 k-points, spin-polarised): 34 s to 6.2 min each on 16 vCPUs, summing to 1.7 h.", "HSE06 single point (32 atoms, 12 k-points, spin-polarised): 2.8 min on 16 vCPUs (Intel Xeon).", "HSE06 DFPT permittivity and Born charges with their ground state, unfinished (32 atoms, 12 k-points, spin-polarised): 10 h on 32 vCPUs (Intel Xeon).", "PBEsol+U single point (32 atoms, 12 k-points, spin-polarised): 30 s on 4 vCPUs (AMD EPYC).", "PBEsol+U single point, 2 runs (32 atoms, 48 k-points, spin-polarised): 24 to 28 s each on 16 vCPUs.", "PBEsol+U single point with band energies, 4 runs (32 atoms, 48 k-points, spin-polarised): from 53 s (bands at 24 k-points) to 93 s (bands at 81 k-points) on 16 vCPUs, summing to 5.1 min.", "PBEsol+U DFPT permittivity and Born charges with their ground state (32 atoms, 48 k-points, 112-point k-mesh for the density and further k-points of its own for the field's response, spin-polarised): 20 min on 32 vCPUs (Intel Xeon).", "PBEsol+U relaxation (32 atoms, 24 k-points, spin-polarised, 5 steps): 20 s on 16 vCPUs (AMD EPYC).", "PBEsol+U DFPT Γ-point phonons, permittivity and Born charges with their ground state, unfinished (32 atoms, 48 k-points, spin-polarised): 1.8 h on 32 vCPUs (Intel Xeon).", "Together these used 425 vCPU-hours."]}}